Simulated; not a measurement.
{"formula": "Tm5Ge3C", "space_group": "P6_3/mcm", "property": "Bader charges", "method": {"name": "r²SCAN, with Bader's analysis of the density", "program": "our DFT code", "known_error": "In our tests on ten compounds of lanthanides with 4f in the core, our DFT code's charge on the lanthanide was 0.03 to 0.08 e higher than VASP's, and no other element's differed by more."}, "notes": ["Sites are numbered by element in the order of the structure's list, and are given only where an element's atoms differ by 0.05 e or more.", "A Bader charge is not an oxidation state: in a salt it's usually smaller, and in an alloy it also counts how the atoms share the space.", "Our own script averages the atoms' charges, and gives any maximum of the density on a bond between two like atoms of a non-metal or metalloid to those atoms.", "Electrons between the atoms, as in an electride, count as an atom's unless the density has a maximum there.", "The remaining notes are on the crystal's structure and ground state.", "Tm is calculated as trivalent, with its 4f electrons held in the core, so their moment and levels are left out. Its PAW file is pslibrary's, regenerated with an added f projector that was set by agreement with VASP."], "values": {"mean_charges_e": {"Tm": 1.57, "Ge": -1.92, "C": -2.09}, "charges_of_unlike_sites_e": {"Tm1": 1.47, "Tm2": 1.63}, "mean_basin_volumes_Å3": {"Tm": 16.1, "Ge": 31.1, "C": 16.6}}, "structure": {"cell": {"a": 8.309, "c": 6.37}, "sites": [["Tm", "4d", "1/3", "2/3", 0], ["Tm", "6g", 0.2197, 0, 0.25], ["Ge", "6g", 0.5896, 0, 0.25], ["C", "2b", 0, 0, 0]], "relaxed_in": "r²SCAN", "starting_structure": "a calculated one from the Materials Project"}, "ground_state": {"method": "r²SCAN", "program": "our DFT code", "energy_above_hull_meV_per_atom": 1, "magnetic_order_without_4f_moments": "none"}, "run_times": {"this_property": ["Our DFT code, r²SCAN single point with Bader charges (18 atoms, 288 k-points): 60 s on 4 vCPUs (AMD EPYC)."]}}